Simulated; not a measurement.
{"formula": "Ba2Cu(AsO4)2", "space_group": "C2/m", "property": "phonon spectrum", "method": {"name": "harmonic phonons by finite displacements in r²SCAN", "program": "The DFT code for the forces and phonopy 4.13 for the interpolation, with our own scripts for the force constants and sums", "known_error": "In our tests of r²SCAN on magnetic insulators, mostly with a U, the highest optical frequency at Γ, without any longitudinal shift, was typically 1% from the measured one and at worst 35% (17 crystals), and the entropy, which lacks the spins' part, up to 22% too low (4)."}, "notes": ["The force constants are from frozen waves at 8 distinct wavevectors, on a superlattice that is at least 10 Å across.", "Its magnetic state has less symmetry than its space group, as has any distortion that comes with it, which can split modes, and where it makes two kinds of one named point, the softer is listed.", "The LO–TO splitting is from Born charges and ε∞ found by perturbation theory with PBEsol+U, on the crystal as relaxed in PBEsol+U, with a U of 7 eV on Cu, so the longitudinal modes and the highest frequency are less sure than the rest.", "The optical frequencies at Γ are without the shift of the longitudinal modes.", "The sums over the modes are given whether or not the crystal survives to each temperature, and leave out anharmonicity, thermal expansion and the spins' part.", "An instability between the calculated wavevectors could be missed, as could a weak one to a uniform strain.", "The Debye temperature is that of a Debye spectrum with the same mean frequency, and can lie far from the usual one, which rests on the sound waves.", "The dispersion's lines are in the reciprocal axes of the conventional cell, and run from Γ up to the wave that doubles the primitive cell. A point with * is interpolated, which is least sure for the lowest branches, and can make a real mode imaginary. At ζ = 0 the longitudinal modes have their shift for that direction. The moments make some equivalent directions unlike. Each line is only one of those, and its indices don't say which.", "Wavevectors q are in the reciprocal axes of the conventional cell.", "The remaining notes are on the crystal's structure and ground state.", "r²SCAN can choose the wrong magnetic order, or give one to a crystal that really has none."], "caution": "The crystal's structure or ground state is in some doubt; see the notes after the results.", "values": {"has_imaginary_modes": false, "highest_frequency_cm-1": 911, "optical_frequencies_at_gamma_cm-1": [64, 71, 92, 95, 105, 111, 121, 130, 131, 140, 152, 178, 183, 196, 203, 231, 273, 282, 331, 342, 359, 364, 388, 389, 424, 434, 490, 493, 739, 744, 802, 817, 819, 826, 864, 885], "highest_longitudinal_frequency_at_gamma_cm-1": 905, "frequencies_at_zone_boundary_cm-1": {"q = (0, 0, 1/2)": [35, 42, 45, 65, 87, 97, 102, 103, 105, 126, 128, 129, 142, 170, 174, 191, 194, 200, 219, 280, 286, 340, 343, 359, 365, 382, 409, 435, 445, 494, 497, 739, 744, 815, 818, 827, 831, 877, 892], "q = (1, 0, 1/2)": [37, 70, 71, 81, 90, 97, 97, 112, 113, 128, 133, 135, 136, 157, 174, 180, 193, 201, 234, 271, 283, 329, 336, 352, 359, 376, 384, 444, 445, 482, 527, 739, 744, 796, 816, 822, 842, 872, 911], "q = (1, 0, 0)": [43, 53, 57, 65, 90, 90, 97, 100, 113, 116, 128, 136, 140, 159, 170, 189, 190, 205, 230, 274, 288, 335, 345, 349, 368, 374, 411, 417, 445, 487, 522, 739, 744, 808, 819, 819, 844, 881, 897], "q = (1/2, 1/2, 0)": [43, 62, 65, 75, 86, 98, 98, 117, 118, 133, 134, 152, 154, 155, 198, 202, 213, 232, 249, 259, 262, 318, 328, 373, 388, 406, 416, 431, 452, 458, 488, 773, 777, 787, 814, 820, 835, 868, 885], "q = (1/2, 1/2, 1/2)": [60, 72, 80, 84, 94, 102, 108, 113, 121, 123, 125, 153, 154, 157, 199, 202, 211, 233, 249, 259, 262, 315, 320, 373, 381, 394, 427, 428, 458, 461, 491, 776, 778, 783, 815, 820, 833, 863, 893]}, "dispersion_cm-1": {"(ζ, 0, 0)": {"ζ = 0": [0, 0, 0, 64, 71, 92, 95, 105, 111, 124, 130, 131, 140, 168, 178, 183, 203, 205, 231, 273, 282, 331, 342, 359, 378, 389, 404, 424, 434, 490, 514, 739, 744, 811, 817, 826, 831, 885, 889], "ζ = 1/2*": [26, 34, 62, 66, 75, 90, 90, 101, 108, 127, 130, 135, 137, 164, 173, 185, 198, 204, 231, 274, 285, 334, 338, 363, 367, 382, 405, 423, 440, 488, 519, 739, 744, 809, 817, 821, 839, 882, 894], "ζ = 1": [43, 53, 57, 65, 90, 90, 97, 100, 113, 116, 128, 136, 140, 159, 170, 189, 190, 205, 230, 274, 288, 335, 345, 349, 368, 374, 411, 417, 445, 487, 522, 739, 744, 808, 819, 819, 844, 881, 897]}, "(0, ζ, 0)": {"ζ = 0": [0, 0, 0, 64, 71, 92, 95, 111, 115, 121, 130, 136, 140, 152, 178, 183, 196, 203, 231, 273, 307, 331, 342, 364, 388, 389, 400, 424, 434, 490, 493, 739, 802, 811, 817, 819, 826, 864, 885], "ζ = 1/2*": [39, 57, 74, 81, 84, 91, 95, 116, 119, 128, 142, 151, 155, 156, 199, 201, 212, 232, 250, 260, 261, 318, 329, 370, 397, 401, 416, 435, 440, 465, 487, 772, 781, 784, 814, 820, 837, 867, 885], "ζ = 1": [43, 53, 57, 65, 90, 90, 97, 100, 113, 116, 128, 136, 140, 159, 170, 189, 190, 205, 230, 274, 288, 335, 345, 349, 368, 374, 411, 417, 445, 487, 522, 739, 744, 808, 819, 819, 844, 881, 897]}, "(0, 0, ζ)": {"ζ = 0": [0, 0, 0, 64, 71, 92, 95, 105, 120, 130, 131, 135, 140, 157, 178, 183, 203, 207, 231, 275, 282, 331, 342, 359, 376, 389, 424, 425, 434, 490, 498, 739, 744, 817, 817, 826, 828, 883, 885], "ζ = 1/4*": [19, 27, 50, 57, 70, 96, 96, 107, 119, 126, 126, 132, 143, 161, 179, 186, 200, 203, 225, 278, 284, 335, 341, 362, 369, 386, 411, 435, 440, 492, 498, 739, 744, 816, 817, 826, 830, 879, 890], "ζ = 1/2": [35, 42, 45, 65, 87, 97, 102, 103, 105, 126, 128, 129, 142, 170, 174, 191, 194, 200, 219, 280, 286, 340, 343, 359, 365, 382, 409, 435, 445, 494, 497, 739, 744, 815, 818, 827, 831, 877, 892]}}, "density_of_states": {"bin_width_cm-1": 50, "percent_of_modes": [2, 14, 14, 11, 7, 5, 5, 8, 7, 4, 1, 0, 0, 0, 2, 5, 9, 5, 0]}, "mean_frequency_cm-1": 350, "mean_frequency_by_element_cm-1": {"Ba": 99, "Cu": 213, "As": 325, "O": 436}, "debye_temperature_of_the_mean_frequency_K": 671, "widest_gap_cm-1": 212, "branch_groups": [{"branches": 19, "range_cm-1": [0, 250], "kinetic_energy_percent": {"O": 41, "Ba": 31, "As": 18}}, {"branches": 2, "range_cm-1": [257, 307], "kinetic_energy_percent": {"O": 52, "Cu": 35, "As": 12}}, {"branches": 10, "range_cm-1": [315, 527], "kinetic_energy_percent": {"O": 84, "As": 12}}, {"branches": 6, "range_cm-1": [739, 849], "kinetic_energy_percent": {"O": 86, "As": 14}}, {"branches": 2, "range_cm-1": [863, 911], "kinetic_energy_percent": {"O": 82, "As": 18}}], "zero_point_energy_meV_per_atom": 65.1, "vibrational_free_energy_meV_per_atom": {"50 K": 65, "100 K": 62, "200 K": 49, "298 K": 28, "600 K": -71, "1000 K": -258}, "vibrational_entropy_J_per_K_mol_atoms": {"50 K": 2.6, "100 K": 7.7, "200 K": 16.8, "298 K": 23.8, "600 K": 38.6, "1000 K": 50.7}, "isochoric_heat_capacity_J_per_K_mol_atoms": {"50 K": 4.9, "100 K": 10.1, "200 K": 15.9, "298 K": 19.1, "600 K": 22.9, "1000 K": 24.1}, "isochoric_specific_heat_at_298_K_J_per_g_K": 0.403, "mean_on_site_force_constant_N_per_m": {"Ba": 95, "Cu": 226, "As": 790, "O": 246}, "rms_displacement_along_one_axis_at_298_K_Å": {"Ba": 0.098, "Cu": 0.09, "As": 0.088, "O": 0.118}, "rms_displacement_along_one_axis_at_0_K_Å": {"Ba": 0.039, "Cu": 0.042, "As": 0.038, "O": 0.064}, "rms_displacement_by_axis_at_298_K_Å": {"Ba": {"a": 0.092, "b": 0.102, "c": 0.101}, "Cu": {"a": 0.09, "b": 0.077, "c": 0.104}, "As": {"a": 0.083, "b": 0.088, "c": 0.092}, "O": {"a": 0.104, "b": 0.127, "c": 0.125}}}, "structure": {"cell": {"a": 12.417, "b": 5.323, "c": 7.095, "beta": 106.93}, "sites": [["Ba", "4i", 0.3266, 0, 0.283], ["Cu", "2a", 0, 0, 0], ["As", "4i", 0.3667, 0, 0.7978], ["O", "4i", 0.2337, 0, 0.6473], ["O", "4i", 0.4567, 0, 0.6641], ["O", "8j", 0.1212, 0.2443, 0.0507]], "relaxed_in": "r²SCAN", "starting_structure": "a calculated one, made by putting other elements into a structure from the Materials Project or the Crystallography Open Database and relaxing it with the learned potential PET-OMat"}, "ground_state": {"method": "r²SCAN", "program": "dft", "energy_above_hull_meV_per_atom": 5, "magnetic_order": "antiferromagnetic"}, "notes_on_the_results": {"notes": ["The zone's boundary is listed only where a wave doubles the cell. The softest mode there has 43% of its kinetic energy on Ba, 24% on As, 20% on O and 13% on Cu, and moves the atoms mostly along b.", "The forces are those of its calculated antiferromagnetic order at 0 K.", "The remaining notes are on the crystal's structure and ground state.", "Without a U, the gap in r²SCAN of a compound with moments on an open d shell can be several times too narrow."]}, "run_times": {"this_property": ["r²SCAN single point, 190 runs (spin-polarised): from 18 s (26 atoms, 72 k-points) to 74 s (52 atoms, 36 k-points) on 16 vCPUs (AMD EPYC), summing to 2.4 h.", "PBEsol+U single point, 3 runs (26 atoms, spin-polarised): from 7 s (24 k-points) to 29 s (112 k-points) on 16 vCPUs (AMD EPYC), summing to 45 s.", "PBEsol+U search for the lowest filling of the orbitals (26 atoms, 8 k-points, spin-polarised, light settings): 23 s on 4 vCPUs (AMD EPYC).", "PBEsol+U relaxation (26 atoms, 24 k-points, spin-polarised, 5 steps): 20 s on 16 vCPUs (AMD EPYC).", "PBEsol+U single point with band energies, 3 runs (26 atoms, 112 k-points, spin-polarised): from 24 s (bands at 15 k-points) to 50 s (bands at 107 k-points) on 16 vCPUs (AMD EPYC), summing to 1.9 min.", "PBEsol+U DFPT permittivity and Born charges with their ground state (26 atoms, 36 k-points, further k-points of its own for the field's response, spin-polarised): 1.7 min on 16 vCPUs (AMD EPYC).", "phonopy, phonon spectrum and thermal properties from given force constants (13 atoms): 6 s on 4 vCPUs (AMD EPYC).", "phonopy, phonon density of states from given force constants (13 atoms): 3 s on 4 vCPUs (AMD EPYC).", "phonopy, phonon dispersion from given force constants (13 atoms): 2 s on 4 vCPUs (AMD EPYC).", "Together these used 39 vCPU-hours."]}}